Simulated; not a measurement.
{"formula": "YAg2InO4", "space_group": "P-3m1", "property": "quasiparticle band gap", "method": {"name": "G₀W₀ from r²SCAN with the DFT code's correction for the incomplete basis, without phonons or spin–orbit coupling, but for the values that name the coupling", "program": "The DFT code, with the basis correction from", "known_error": "In our tests on 29 compounds of Ag, G₀W₀ from r²SCAN with the basis correction and the self-energy's diagonal alone missed 16 measured band gaps by 0.2 eV on average (by 7% in the median) and by 0.4 at worst, and was too wide in 4 and too narrow in 12. It lay from 0.27 eV below to 0.70 eV above the 13 measured optical gaps, which excitons can lower, and differed from them by 9% in the median. Spin–orbit coupling was included in those tests."}, "notes": ["For the gap with spin–orbit coupling, each band edge is moved as the coupling moves it in r²SCAN.", "Excitons absorb light below this gap: by some tens of meV in a covalent semiconductor, by up to several tenths of an eV in an oxide, and by 1 to 4 eV where molecular ions or separate groups, such as NO₂⁻ or VO₄³⁻, hold them.", "Coordinates of k are in the reciprocal axes of the conventional cell."], "structure": {"cell": {"a": 3.399, "c": 12.514}, "sites": [["Ag", "2d", "1/3", "2/3", 0.2523], ["Y", "1a", 0, 0, 0], ["In", "1b", 0, 0, 0.5], ["O", "2d", "1/3", "2/3", 0.0874], ["O", "2d", "1/3", "2/3", 0.4185]], "relaxed_in": "r²SCAN", "starting_structure": "a calculated one from the Open Quantum Materials Database"}, "values": {"band_gap_eV": 2.49, "gap_type": "indirect", "valence_top_at": "near k = (0.38, 0.24, 0.5)", "conduction_bottom_at": "Γ", "least_direct_gap_eV": 3.21, "least_direct_gap_at": "Γ", "numerical_error_eV": 0.25, "quasiparticle_weight_at_valence_top": 0.76, "quasiparticle_weight_at_conduction_bottom": 0.81, "gap_between_the_same_states_in_r²SCAN_eV": 1.17, "gap_between_the_same_states_with_bare_exchange_eV": 8.8, "band_gap_with_spin_orbit_eV": 2.47, "least_direct_gap_with_spin_orbit_eV": 3.15}, "ground_state": {"method": "r²SCAN", "program": "dft", "energy_above_hull_meV_per_atom": 20, "band_gap_eV": 1.17, "magnetic_order": "none"}, "notes_on_the_results": {"notes": ["On 144 k-points, with the screening and the empty bands cut off at 100 eV, G₀W₀'s gap is an unconverged 2.11 eV between the final edge states. Extrapolating the mesh, from 54 and 144 points, changes that by −0.01 eV. The DFT code's own correction for the incomplete basis, taken from two further runs on that finer mesh, one without it and one with it and with the program's own choice of bands and screening cutoff, changes it by +0.39 eV. An edge lies between the mesh's points, where the correction is interpolated. The numerical error is about ±0.25 eV, mostly from the basis. The basis's share of that error isn't measured for this crystal, but is taken as 40% of the correction, and at least 0.25 eV.", "G₀W₀ more than doubles r²SCAN's gap, so it depends more than usual on that start. In our tests on 14 such crystals (with an extrapolated basis), a start from HSE06 gave 0.1 to 1.3 eV more, with a median of 0.45.", "The compact d levels of Ag converge very slowly with the basis in GW, so where they form a band edge, the gap rests on the DFT code's correction for that basis, and may be off by a few tenths of an eV.", "Spin–orbit coupling changes r²SCAN's gap by under 0.02 eV.", "As is usual, this G₀W₀ takes only the self-energy's diagonal, and linearises the quasiparticle equation. The weights Z are from the runs without the basis correction.", "The DFT code gives the quasiparticle levels and their correction for the basis, and our own scripts extrapolate them in k-points and interpolate them onto a denser mesh of k-points."]}, "run_times": {"this_property": ["G₀W₀@r²SCAN quasiparticle energies with their ground state (8 atoms, 54 k-points, 327 bands, 100 eV screening cutoff): 25 s on 4 vCPUs (Intel Xeon).", "G₀W₀@r²SCAN quasiparticle energies with their ground state (8 atoms, 144 k-points, 327 bands, 100 eV screening cutoff): 32 s on 16 vCPUs (Intel Xeon).", "r²SCAN single point with band energies, 2 runs (8 atoms, 98 k-points): 6 s (bands at 24 k-points) and 6 s (bands at 2 k-points) on 4 vCPUs (Intel Xeon).", "G₀W₀@r²SCAN quasiparticle energies without the basis correction, with their ground state (8 atoms, 144 k-points, 327 bands, 100 eV screening cutoff): 3.2 min on 4 vCPUs (Intel Xeon).", "G₀W₀@r²SCAN quasiparticle energies with the basis correction, with their ground state (8 atoms, 144 k-points, 219 bands, 100 eV screening cutoff): 3.1 min on 4 vCPUs (Intel Xeon).", "r²SCAN+SOC single point with band energies (8 atoms, 98 k-points, with a search for the band edges over many further k-points): 16 s on 16 vCPUs (Intel Xeon).", "Together these used 41 vCPU-minutes."]}}